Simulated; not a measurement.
{"material": "amorphous Y₂O₃", "defect": "F in place of O", "method": "These results are calculated by density functional theory, in the hybrid HSE06 unless a key names another functional. The film is modelled by 6 periodic cells, with no surface, which were chosen from 12 for a low energy and a wide gap. First the learned potential PET-MAD-S 1.6 quenched them from the melt at about 600 K/ps, with springs to keep hot anions from pairing. r²SCAN then aged each by keeping whichever of over 100 local disturbances lowered it, and r²SCAN+rVV10 relaxed it to zero stress. Plain r²SCAN then relaxed its atoms once more. Each site is a random O atom of a cell. The film only relaxes about the defect, and isn't melted or annealed with it, so an impurity that was there during growth may be bonded otherwise. Our plane-wave PAW DFT code relaxed each charge at fixed volume and spin, first in r²SCAN (500 eV) from distorted starts and from the neighbouring charges' structures, and then in HSE06 (450 eV) from the best of those, at the k-point (¼, ¼, ¼), with Γ too for the band edges. Spin–orbit coupling and zero-point motion are left out. Charged cells have Kumagai and Oba's correction, and vertical levels that of Gake et al., both in our own code, with the film's dielectric constants from perturbation theory in r²SCAN, at Γ in one to three of its cells.", "known_error": "In our tests, mostly on vacancies, H and main-group guests in oxides and nitrides, a site's thermodynamic level in HSE06 moved by 0.05 eV in VASP at the same structures (root mean square), by 0.2 in a cell four times as large, and by 0.2 with 60% more starts, which moved a mean of six sites by 0.1. Most hardly moved, and a few by 1 eV or more. Those starts moved HSE06's vertical levels by 0.4 eV, and formation energies in both HSE06 and r²SCAN by 0.2, apart from two sites in Si₃N₄. Where we compared them, HSE06's gaps of such cells lay from about 1.5 eV under measured ones (SiO₂ and AlN) to about 1 over (Nb₂O₅), so whether a level near an edge is in a real film's gap isn't settled.", "check_against_measurements": "In HSE06, eleven vertical levels in amorphous oxides were 0.9 eV from measured absorption, photoemission and detrapping energies (root mean square), which misses our bar of 0.6, though an absorption also has the attraction that these leave out. The error in a change was 1.2 eV, against 2.1 for predicting none. HSE06's thermodynamic levels in two silicate glasses failed against redox potentials in melts: under 80% of pairs were in order, and changes were worse than predicting none. A melt compensates each charge and these cells don't, and the errors follow the defect's charge, by about 1 eV for each unit.", "definitions": "A level is the Fermi level at which two relaxed charges are equal in energy, whatever barrier lies between them. A vertical level keeps the atoms of its first charge, and has no attraction between electron and hole. Each method's edges are its own highest filled and lowest empty levels of the same cell with nothing added. They can be tail states, and they and the film's own traps can lie on the miscoordinated atoms that a fast quench leaves. U is the level at which a charge gains an electron less that at which it loses one. It is given only at sites where every carrier is on or beside the defect, so its mean needn't be the difference of the mean levels. A carrier counts as spread if under about half of it lies in a sphere of 15 atoms' volume. So small a cell can't hold a shallow, hydrogen-like state. A state with no unpaired electron is spin-restricted. Each method has its own state of each charge, which is the lowest that it found, except that one with a spread carrier has to be 0.7 eV lower to count, and one with a carrier trapped elsewhere 0.5 eV. Charges that weren't tried can be lower, as the film itself can trap further carriers. A bond is any contact within 0.45 Å of the covalent radii's sum that no third atom bridges at over 80°. Formation energies have the Fermi level at the method's own valence edge, and exchange atoms with F₂ molecules and O₂ molecules. They leave out what the glass itself gained, where undoing the defect shows a gain. An atom's spin or share is that in its Voronoi cell.", "charges_tried": ["+1", "0", "−1"], "site": "6 of 6", "place_angstrom": [9.74, 6.92, 9.36], "bonds_of_the_O_that_was_there_in_r2scan": "Y at 2.20, Y at 2.27, Y at 2.35, Y at 2.54 Å", "the_host_cells_atoms_by_number_of_bonds_in_r2scan": {"O": {"3": 6, "4": 49, "5": 8}, "Y": {"5": 8, "6": 24, "7": 10}}, "structure_before_relaxing_made_from_the_r2scan_host": {"lattice_angstrom": [[11.605, -0.215, 0.183], [-0.215, 11.305, 0.391], [0.176, 0.379, 11.772]], "positions_angstrom": {"O1": [-0.41, 0.93, 12.12], "O2": [6.47, 3.55, 2.12], "O3": [4.42, 1.13, 8.62], "O4": [11.68, 0.71, 3.46], "O5": [8.88, 2.9, -0.3], "O6": [1.23, 11.81, 10.19], "O7": [3.0, 3.74, 3.3], "O8": [2.15, 9.4, 5.01], "O9": [9.16, 2.16, 5.66], "O10": [8.47, 10.74, 4.76], "O11": [7.64, 7.24, 1.96], "O12": [4.98, 7.55, 0.39], "O13": [8.04, 4.28, 8.83], "O14": [4.86, 3.92, 7.53], "O15": [8.66, 6.51, 5.47], "O16": [3.49, 5.86, 12.77], "O17": [0.85, 2.41, 6.83], "O18": [4.83, 4.09, 11.11], "O19": [11.3, 9.47, 8.98], "O20": [5.01, 6.1, 3.46], "O21": [5.11, 1.3, 1.24], "O22": [7.23, 9.46, 10.69], "O23": [4.6, -0.33, 10.94], "O24": [2.34, 4.78, 6.67], "O25": [6.36, 1.34, 4.34], "O26": [8.98, 1.95, 2.37], "O27": [11.36, -3.45, 5.2], "O28": [9.47, 0.13, 8.79], "O29": [1.27, 5.85, 9.19], "O30": [10.18, 9.02, 3.08], "O31": [7.47, 10.83, 1.96], "O32": [4.38, 6.94, 6.11], "O33": [2.37, 1.24, 0.44], "O34": [5.02, 9.41, 8.68], "O35": [10.98, -0.19, 6.25], "O36": [11.0, 2.53, 9.35], "O37": [3.23, 0.76, 3.18], "O38": [2.44, 7.26, 3.02], "O39": [6.64, 6.77, 8.23], "O40": [6.85, 1.7, 10.5], "O41": [1.17, 6.44, 0.11], "O42": [11.4, 6.46, 3.01], "O43": [8.24, 9.14, 7.31], "O44": [4.02, 2.17, 5.59], "O45": [4.13, 6.34, 9.62], "O46": [10.5, 8.8, 11.59], "O47": [11.62, 3.65, 3.72], "O48": [10.12, 5.8, 12.34], "O49": [1.66, 9.56, 1.69], "O50": [8.98, 4.79, 3.36], "O51": [2.45, 3.23, 9.67], "O52": [2.2, -0.04, 7.03], "O53": [4.93, 9.97, 5.59], "O54": [4.92, 9.47, 2.63], "O55": [7.24, 1.13, 7.72], "O56": [1.97, 8.42, 8.15], "O57": [10.48, 4.89, 6.88], "O58": [6.31, 4.12, 5.04], "O59": [6.84, 8.33, 4.67], "O60": [0.95, 3.95, 12.55], "O61": [1.82, 8.77, -0.97], "O62": [6.85, 6.02, 11.0], "Y63": [6.01, 2.39, 6.48], "Y64": [12.11, 10.28, 11.99], "Y65": [0.63, 9.45, 6.77], "Y66": [9.24, 9.2, 9.6], "Y67": [9.89, -0.1, 2.38], "Y68": [11.25, 1.9, 5.21], "Y69": [2.97, 6.59, 7.81], "Y70": [7.95, 2.93, 3.99], "Y71": [4.27, 2.02, 10.8], "Y72": [4.12, 8.07, 4.18], "Y73": [10.21, 3.65, 1.7], "Y74": [6.04, 11.23, 9.72], "Y75": [6.54, 8.94, 1.12], "Y76": [1.57, 5.32, 2.31], "Y77": [12.02, 4.1, 8.07], "Y78": [7.13, 6.16, 3.88], "Y79": [2.92, 10.37, 9.27], "Y80": [4.12, 4.8, 5.22], "Y81": [8.73, 6.05, 7.61], "Y82": [3.48, 10.9, 1.71], "Y83": [4.79, 2.4, 3.14], "Y84": [0.05, 0.7, 8.11], "Y85": [0.46, 7.74, 9.99], "Y86": [3.21, 11.25, 5.59], "Y87": [0.73, 8.62, 3.51], "Y88": [3.0, 2.51, 7.56], "Y89": [2.8, 7.74, 0.74], "Y90": [7.24, 1.73, 0.84], "Y91": [6.44, 10.56, 4.01], "Y92": [8.85, 5.36, 10.76], "Y93": [1.61, 2.08, 2.36], "Y94": [0.57, 1.98, -0.86], "Y95": [9.12, 8.68, 5.16], "Y96": [5.59, 5.66, 12.82], "Y97": [9.82, 7.26, 1.63], "Y98": [5.84, 4.81, 9.26], "Y99": [2.65, 5.15, 10.88], "Y100": [10.55, 5.49, 4.78], "Y101": [6.04, 8.44, 6.84], "Y102": [8.75, 2.23, 9.43], "Y103": [8.59, 11.41, 6.92], "Y104": [5.78, 7.83, 10.08], "F105": [9.74, 6.92, 9.36]}}, "gap_in_hse06_ev": 5.1, "gap_in_r2scan_ev": 4.08, "levels": [{"charges": "+1/0", "above_valence_edge_in_hse06_ev": 4.46, "below_conduction_edge_in_hse06_ev": 0.64, "above_valence_edge_in_r2scan_ev": 3.7, "notes_on_hse06": ["Here the spin changes on the atoms beside the F, and hardly on the F itself."]}, {"charges": "0/−1", "above_valence_edge_in_hse06_ev": 4.45, "below_conduction_edge_in_hse06_ev": 0.65, "above_valence_edge_in_r2scan_ev": 3.66, "notes_on_hse06": ["Here the spin changes on the atoms beside the F, and hardly on the F itself."]}, {"charges": "+1/−1", "above_valence_edge_in_hse06_ev": 4.46, "below_conduction_edge_in_hse06_ev": 0.65, "above_valence_edge_in_r2scan_ev": 3.68}], "vertical_levels": [{"from_charge": "0", "to_charge": "+1", "above_valence_edge_in_hse06_ev": 2.97, "below_conduction_edge_in_hse06_ev": 2.14}, {"from_charge": "−1", "to_charge": "0", "above_valence_edge_in_hse06_ev": 3.36, "below_conduction_edge_in_hse06_ev": 1.74}], "u_by_charge_in_hse06_ev": {"0": -0.01}, "states_in_hse06": [{"charge": "+1", "unpaired_electrons": 0, "lowest_of_the_charges_tried_at_fermi_levels": "below 4.46 eV", "formation_energy_in_hse06_ev": -3.39, "formation_energy_in_r2scan_ev": -2.58, "correction_included_in_hse06_ev": 0.08, "bonds_of_the_added_F": "Y at 2.27, Y at 2.41, Y at 2.56 Å", "unpaired_electrons_tried_in_either_method": [0], "starts": {"HSE06": 2, "r²SCAN": 9}, "largest_force_ev_per_angstrom": 0.015, "relaxed_positions_of_atoms_that_moved_over_0.15_angstrom": {"O13": [7.89, 4.07, 8.86], "O20": [5.06, 6.01, 3.61], "O40": [6.89, 1.56, 10.58], "O57": [10.31, 4.79, 6.82], "O58": [6.75, 4.26, 5.52], "Y78": [7.19, 6.26, 3.78], "Y80": [4.18, 4.81, 5.37], "Y81": [8.14, 5.29, 7.04]}}, {"charge": "0", "unpaired_electrons": 1, "carriers": "on or beside the defect", "formation_energy_in_hse06_ev": 1.07, "formation_energy_in_r2scan_ev": 1.12, "bonds_of_the_added_F": "Y at 2.26, Y at 2.30, Y at 2.38 Å", "atoms_with_most_spin": [{"atom": "Y92", "spin": 0.24, "from_the_added_atom_angstrom": 2.4, "bonds": "O at 2.06, O at 2.13, O at 2.15, F at 2.38, O at 2.47 Å"}, {"atom": "Y77", "spin": 0.16, "from_the_added_atom_angstrom": 4.2, "bonds": "O at 2.11, O at 2.20, O at 2.25, O at 2.26, O at 2.45, O at 2.93 Å"}, {"atom": "F105", "spin": 0.12}, {"atom": "Y81", "spin": 0.12, "from_the_added_atom_angstrom": 2.3, "bonds": "O at 2.17, O at 2.19, O at 2.23, F at 2.30, O at 2.33 Å"}], "unpaired_electrons_tried_in_either_method": [1], "starts": {"HSE06": 1, "r²SCAN": 15}, "largest_force_ev_per_angstrom": 0.04, "relaxed_positions_of_atoms_that_moved_over_0.15_angstrom": {"O13": [7.89, 4.14, 8.75], "O57": [10.48, 4.75, 6.75], "Y66": [9.22, 9.36, 9.62], "Y81": [8.69, 5.79, 7.55], "F105": [9.29, 7.11, 9.34]}}, {"charge": "−1", "unpaired_electrons": 0, "carriers": "on or beside the defect", "lowest_of_the_charges_tried_at_fermi_levels": "above 4.46 eV", "formation_energy_in_hse06_ev": 5.53, "formation_energy_in_r2scan_ev": 4.78, "correction_included_in_hse06_ev": 0.09, "bonds_of_the_added_F": "Y at 2.20, Y at 2.37, Y at 2.51, Y at 2.51 Å", "other_minima": [{"uncorrected_energy_over_this_in_hse06_ev": 0.27, "unpaired_electrons": 2, "carriers": "some away from the defect"}], "unpaired_electrons_tried_in_either_method": [0, 2], "starts": {"HSE06": 2, "r²SCAN": 23}, "largest_force_ev_per_angstrom": 0.013, "relaxed_positions_of_atoms_that_moved_over_0.15_angstrom": {"O4": [11.61, 0.86, 3.5], "O29": [1.46, 5.86, 9.19], "O39": [6.55, 6.64, 8.07], "O57": [10.43, 4.62, 6.67], "O62": [6.85, 5.86, 11.0], "Y66": [9.28, 9.37, 9.68], "Y68": [11.2, 2.07, 5.27], "Y77": [11.91, 4.22, 8.14], "Y81": [8.73, 5.87, 7.58], "Y104": [6.03, 7.77, 10.05], "F105": [8.46, 7.33, 9.61]}}]}